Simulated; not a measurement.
{"formula": "LaZrRh2", "space_group": "P4/mmm", "property": "orbital make-up of the electronic states", "method": {"name": "r²SCAN, with Löwdin's projections of the states", "program": "our DFT code", "known_error": "In our tests on 61 crystals, our DFT code and VASP agreed within 0.05 eV on a centre and 1 point on a share nine times in ten, but another choice of orbitals often changes a share by 10 to 60% of itself, and typically moves a centre by 0.1 eV, or by 0.3 for an early metal's d and 0.7 for a metal's p."}, "notes": ["Our DFT code projects the states on free atoms' orbitals, made orthogonal by Löwdin's method, and our own script averages over energy, so counts and shares are approximate.", "A shell's centre is the mean energy of the middle 80% of its filled states, over all its element's atoms, and its marks are the means around their 10% and 90% points. Its count includes its share of the bonds, so a formally empty shell has one too.", "Energies are from the Fermi level, and states are counted down to −12 eV, or −17 for La 5d and Zr 4d. A shell may have gaps between its marks, so its centre is a mean and needn't be a level. Weight in a distant band can pull a mark far out, and the centre too.", "Densities of states are of both spins, and are converged to about 5%, except beside narrow peaks and in dips. Those at the Fermi level are averaged over about 0.1 eV, so beside a steep edge they take in its tail.", "The rest of the states lies in shells that aren't named, such as most elements' outer s, or in no orbital, as between the atoms. Most metals' empty p shells aren't projected on, so their neighbours' counts and shares take in part of that weight.", "The d shell of La is wide enough to take in part of the neighbours' states, so its weight in the filled states and at the Fermi level can be too high.", "The f shell of La is empty in the free atom, so its count is mixed in from other states, and its weight in the filled states and at the Fermi level depends much on the projection."], "structure": {"cell": {"a": 3.32, "c": 7.308}, "sites": [["La", "1a", 0, 0, 0], ["Zr", "1b", 0, 0, 0.5], ["Rh", "2h", 0.5, 0.5, 0.2952]], "relaxed_in": "r²SCAN", "starting_structure": "a calculated one from the Alexandria database"}, "values": {"filled_shells": {"La 5d": {"electrons_per_atom": 2.2, "centre_eV": -2.27, "lower_mark_eV": -4.2, "upper_mark_eV": -0.3}, "La 4f": {"electrons_per_atom": 0.2, "centre_eV": -1.79, "lower_mark_eV": -3.5, "upper_mark_eV": -0.3}, "Zr 4d": {"electrons_per_atom": 2.8, "centre_eV": -3.05, "lower_mark_eV": -4.4, "upper_mark_eV": -0.7}, "Rh 4d": {"electrons_per_atom": 8.3, "centre_eV": -2.71, "lower_mark_eV": -4.0, "upper_mark_eV": -1.4}}, "states_at_the_fermi_level_per_eV_per_atom": 0.71, "mean_states_per_eV_per_atom_in_ranges_from_the_fermi_level": {"−1.5 to 0 eV": 0.6, "−0.3 to 0 eV": 0.64, "0 to 0.3 eV": 0.94, "0 to 1.5 eV": 0.94}, "shares_at_the_fermi_level_percent": {"La 5d": 32, "Rh 4d": 30, "Zr 4d": 22, "La 4f": 3, "the rest": 13}, "states_at_the_fermi_level_per_eV_per_atom_of_its_element": {"La 5d": 0.9, "La 4f": 0.096, "Zr 4d": 0.62, "Rh 4d": 0.42}}, "ground_state": {"method": "r²SCAN", "program": "our DFT code", "energy_above_hull_meV_per_atom": 96, "magnetic_order": "none"}, "notes_on_the_results": {"notes": ["Within 1.5 eV of the Fermi level the density of states, per eV and atom and averaged over about 0.1 eV, is highest (1.28) at the upper end of that range. Within 1.5 eV of the Fermi level it is lowest (0.40) at −0.70 eV."]}, "run_times": {"this_property": ["Our DFT code, r²SCAN single point with density of states (4 atoms, 605 k-points, 3,600-point k-mesh for the density of states): 18 s on 4 vCPUs (AMD EPYC)."]}}